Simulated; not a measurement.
{"reaction": "[Au(C₂H₃O₂)(H₂O)₃]²⁺ + C₂H₃O₂⁻ ⇌ [Au(C₂H₃O₂)₂(H₂O)₂]⁺ + H₂O", "what": "Binding of C₂H₃O₂⁻, to give Au(III) with 2 × acetate, at a net charge of +1", "ligand": {"name": "acetate", "as_a_neutral_molecule": "C₂H₄O₂", "SMILES_without_its_movable_protons,_and_with_its_donors_numbered": "[O-:1]C(C)=[O:2]"}, "about": "An equilibrium in water at 25 °C and infinite dilution, of the sort that decides what wet etches, cleans and polishes dissolve and keep in solution. A complex here has one central atom, and is given in its lowest form found, with whatever number of bound waters that has. Ions and ligands are crossed to fill series, so many of these species would really precipitate, polymerise or react further, or form too slowly to be seen, and none of that is considered.", "series": ["Binding of C₂H₃O₂⁻, to give M(III) with 2 × acetate, at a net charge of +1", "Binding of L, with a charge of −1, to give Au(III) with 2 × L, at a net charge of +1", "Binding of C₂H₃O₂⁻, to give Au(III) with n × acetate, at a net charge of +3 − n"], "method": {"solvent": "There are two models of the water, both inside a continuum. The fuller one gives each solute 12 explicit outer waters, beyond any that are bound to its centre. The other has no outer waters. The continuum has no hydrogen bonds, and hydrates small or highly charged ions too weakly, so without outer waters a reaction that neutralises charge is often too favourable by many powers of ten.", "structures": "The learned potential OrbMol-v2, with a cheap continuum and corrections from DFT, searched the number of bound waters, the donors, the protons' places, the shape and the conformation. The lowest forms were then relaxed in B3LYP-D4 by PySCF, in C-PCM water with SMD's radii, with def2-SVP on H to F, def2-TZVP on heavier atoms (less the main groups' f functions), and diffuse functions on N, chalcogens and halogens. They were ranked by their free energy in ωB97M-V, the main method, less 8 kJ/mol for each bound water, which is our estimate of its gain from outer waters. The lowest was given outer waters, as were any close second and any likely form with one or two more bound waters, which may last only among outer ones. The lowest of those was then taken, by that method and the potential's vibrations, or by DFT's own where those were in doubt. It's used in every method. The model with no outer waters uses the form from which that cluster was begun, which needn't be its own lowest. Except under its clusters, a species is described below as it is with no outer waters.", "outer_waters": "The learned potential searched about 250 arrangements of the outer waters on that form, and B3LYP-D4 relaxed the whole of the likeliest cluster in which the solute keeps its protons and ligands. Its vibrations are from one-sided differences of DFT's forces, less the potential's estimate of their anharmonic error. A solute X has the chemical potential of X(H₂O)₁₂, less that of (H₂O)₁₂ at a twelfth of the liquid's concentration. One minimum so stands for the liquid's many arrangements. Bound waters may come off as it relaxes, which leaves more than 12 outer ones, and those further ones are subtracted at water's own chemical potential. The solute's conformation isn't searched again among the waters, so it may keep an inner hydrogen bond that they would really open. A free ligand, or an ion with only water's ligands, usually has the mean of two or three independent searches. Any CCSD(T) value with outer waters is ωB97M-V's, plus what CCSD(T) changes in the reaction without them, in which each proton is for this counted as H₃O⁺ less H₂O. There is none if a species has another form among the waters.", "free_energies": "All methods share the terms for nuclear motion: a rigid rotor with B3LYP-D4's unscaled harmonic vibrations, from differences of its forces, with Grimme's free-rotor entropy for modes under about 100 cm⁻¹. Small imaginary wavenumbers, which waters' nearly free turns often give, count as real. The terms include the spin's multiplicity and the symmetry number, which for a complex and its clusters is that of its donors on the nearest ideal polyhedron, halved if it's chiral and its ligand isn't. A linear complex has the whole molecule's, if that is larger. Other forms, conformers and orbital degeneracy aren't counted. Solutes are at 1 mol/L, and water is the pure liquid.", "energies": "Final energies are single points by PySCF, in the def2-TZVPD basis with density fitting, in SMD's continuum of water at 25 °C, with SMD18's radii for Br and I and at least 2 Å for each metal. Elements past Kr have def2's scalar-relativistic core potentials, and there is no other relativity, no spin–orbit coupling and no counterpoise correction. The second continuum is C-PCM, with 1.2 times the van der Waals radii (1.32 Å for H, and at least 2.4 Å for metals) and no surface tensions. The values in a vacuum are on the same structures. There most ions with two or more negative charges don't bind their last electrons, which only the basis holds in. CCSD(T) is a composite estimate of its basis limit in a vacuum, with ωB97M-V's solvation energy added: Hartree–Fock in quadruple zeta, MP2's correlation extrapolated from triple and quadruple zeta (both by PySCF), and Psi4's DLPNO-CCSD(T) less its local MP2 in triple zeta, with its normal cut-offs, but for a tight one on pairs and looser ones on triples. The bases are jun-cc-pV(n+d)Z for H, B to F and Al to Cl, cc-pwCVnZ for the d block, and aug-cc-pwCVnZ less its highest diffuse shell for the heavier p block, with core potentials from Cu on. The d block's outer cores and the heavier p block's d shells are correlated, and other cores are frozen. On 14 small reactions of ours, the local approximation was 0.014 eV (0.6% of their mean size) from canonical CCSD(T) on average, and at most 0.04 eV (3%), and bound every complex a little too weakly.", "water": "With outer waters, a water molecule's chemical potential is the step from (H₂O)₁₂ to (H₂O)₁₃, by the means of about 16 searches of each. Without them, it's that of one molecule in the continuum, at 55.34 mol/L.", "properties": "Charges, spins and Wiberg's bond orders are of ωB97M-V's orbitals in SMD, in intrinsic atomic orbitals that are built on the free atoms' Hartree–Fock orbitals. The frontier levels are that calculation's too, where the lowest empty one is often a diffuse state, and the dipole is about the centre of mass.", "tests": "Of 464 species that were searched again with twice the starts, 13 came out over 14 kJ/mol lower with outer waters, which is 2.5 powers of ten in a constant, and 13 as much higher. The largest fall was 25 kJ/mol. Of 925 searches of outer waters on ions that had several, 1 ended over 25 kJ/mol above their middle one, or the lower of two. Such a stray is left out, but wouldn't be noticed in a complex with a ligand, which nearly always has only one. In 189 reactions with no outer waters, ωB97M-V/def2-QZVPPD was 2.9 kJ/mol from the main method on average (4.2% of their free energies' mean size). In 189 reactions with no outer waters, ωB97M-V by Psi4 was 0.9 kJ/mol from the main method on average (1.3% of their free energies' mean size).", "runs": "The runs below include those on rival forms, whose warnings needn't apply to the forms that are used."}, "results": [{"model": "with 12 outer waters", "equation": "[Au(C₂H₃O₂)(H₂O)₃]²⁺ + C₂H₃O₂⁻ ⇌ [Au(C₂H₃O₂)₂(H₂O)₂]⁺ + H₂O", "known_error": "Against 553 binding constants that were measured, or follow from measured constants, ωB97M-V's values with 12 outer waters were 2.5 powers of ten off on average (50% of their mean size), with a mean error of +1.8. The other methods' average misses were: PBE0-D3(BJ) 3.3, r²SCAN-D4 2.9, CCSD(T) 2.5 (on 131). Between like-charged cases that differ only in the ion or the ligand, the 2741 changes were off by 67% of their measured mean size, and 92% of the 1754 of a power of ten or more had the right sign. Within one oxidation state, the 2708 changes were off by 67% of their measured mean size, and 92% of the 1736 of a power of ten or more had the right sign. The check of ωB97M-V, whose marks were 2 powers of ten, 50% and 85%, was missed. For the 270 with a ligand that we class, like this one, as binding by one donor, the mean error was +0.3, with a standard deviation of 1.9. For the 137 with this case's charges, the mean error was +1.3, with a standard deviation of 2.0. For the 17 with this ligand, the mean error was +0.6, with a standard deviation of 1.3. Too few have this ion to give an error for those.", "scatter": "Independent searches of one solute's outer waters scatter by about 6 kJ/mol, which here is a standard deviation of about 1.5 in the value.", "log₁₀ K of binding": {"ωB97M-V": 6.1, "PBE0-D3(BJ)": 5.5, "r²SCAN-D4": 6.0}, "agreement": "The 3 methods agree in sign, and span 0.6, or 10% of ωB97M-V's value. They share the structures and the model of the water, whose errors aren't in that spread."}, {"model": "with no outer waters", "equation": "[Au(C₂H₄O₂)(OH)(H₂O)₂]²⁺ + C₂H₃O₂⁻ ⇌ [Au(C₂H₃O₂)₂(H₂O)₂]⁺ + H₂O", "known_error": "Against 553 binding constants that were measured, or follow from measured constants, ωB97M-V's values with no outer waters were 9.3 powers of ten off on average (185% of their mean size), with a mean error of +9.3. The other methods' average misses were: PBE0-D3(BJ) 10.0, r²SCAN-D4 10.1, LC-ωPBE-D3(BJ) 10.4, CCSD(T) 9.1 (on 188). Between like-charged cases that differ only in the ion or the ligand, the 2741 changes were off by 121% of their measured mean size, and 93% of the 1754 of a power of ten or more had the right sign. Within one oxidation state, the 2708 changes were off by 120% of their measured mean size, and 93% of the 1736 of a power of ten or more had the right sign. The check of ωB97M-V, whose marks were 2 powers of ten, 50% and 85%, was missed. For the 270 with a ligand that we class, like this one, as binding by one donor, the mean error was +6.9, with a standard deviation of 5.1. For the 137 with this case's charges, the mean error was +7.7, with a standard deviation of 4.2. For the 17 with this ligand, the mean error was +5.8, with a standard deviation of 2.4. Too few have this ion to give an error for those.", "log₁₀ K of binding": {"ωB97M-V": 18.7, "PBE0-D3(BJ)": 20.3, "r²SCAN-D4": 21.4, "LC-ωPBE-D3(BJ)": 19.0, "CCSD(T)": 20.1}, "agreement": "The 5 methods agree in sign, and span 2.7, or 14% of ωB97M-V's value. They share the structures and the model of the water, whose errors aren't in that spread.", "in_another_continuum": {"ωB97M-V in C-PCM": 28.0}}], "free_energy's_parts_kJ_per_mol": {"ωB97M-V energy in a vacuum": -1036.4, "ωB97M-V SMD solvation": 911.0, "B3LYP-D4 nuclear motion, with spin and symmetry": 18.5, "total with no outer waters": -106.8, "ωB97M-V change to the model with outer waters": 71.9, "total with 12 outer waters": -35.0}, "species": [{"species": "[Au(C₂H₄O₂)(OH)(H₂O)₂]²⁺", "spin": "singlet", "spins_tried": ["singlet"], "coordination_number": 4, "shape": "square planar", "opposite_each_other": ["H₂O and OH", "H₂O and carboxyl O of C₂H₄O₂"], "bonds_to_the_centre": [{"donor": "carboxyl O of C₂H₄O₂", "B3LYP-D4_lengths_Å": [1.997], "ωB97M-V_bond_orders": [0.44]}, {"donor": "OH", "B3LYP-D4_lengths_Å": [1.959], "ωB97M-V_bond_orders": [0.58]}, {"donor": "H₂O", "B3LYP-D4_lengths_Å": [2.033, 2.061], "ωB97M-V_bond_orders": [0.36, 0.3]}], "ωB97M-V_charges_e": {"Au": 1.55, "C₂H₄O₂": 0.25, "H₂O, on average": 0.27, "OH": -0.34}, "the_ligands'_movable_protons_are_on": {"carboxyl O": 1}, "most_positive_proton": {"on": "O", "ωB97M-V_charge_e": 0.475, "B3LYP-D4_bond_length_Å": 0.98}, "ωB97M-V_levels_eV": {"highest filled": -12.003, "lowest empty": -2.376}, "ωB97M-V_dipole_D": 5.51, "ωB97M-V_SMD_solvation_energy_kJ_per_mol": -934.5, "CCSD_T1_diagnostic": 0.0174, "B3LYP-D4_zero_point_energy_kJ_per_mol": 337.6, "symmetry_number": 1, "searched": {"relaxations by the learned potential": 176, "constitutions ranked by DFT": 8, "forms that DFT began to relax": 8}, "its_clusters_with_outer_waters": [{"its_form_in_this_cluster": {"form": "[Au(C₂H₃O₂)(H₂O)₃]²⁺", "spin": "singlet", "shape": "square planar", "donors": {"carboxyl O of C₂H₃O₂": 1, "H₂O": 3}}, "hydrogen_bonds_given_to_the_outer_waters": 5, "hydrogen_bonds_taken_from_them": 1, "ωB97M-V_charge_on_them_e": 0.71, "B3LYP-D4_bonds_to_the_centre_Å": {"carboxyl O of C₂H₃O₂": [1.997], "H₂O": [2.003, 2.005, 2.007]}, "ωB97M-V_chemical_potential_less_that_with_no_outer_waters_kJ_per_mol": -72.1}]}, {"species": "C₂H₃O₂⁻", "spin": "singlet", "ωB97M-V_most_negative_donor's_charge_e": -0.8, "ωB97M-V_levels_eV": {"highest filled": -9.431, "lowest empty": 1.207}, "ωB97M-V_dipole_D": 5.56, "ωB97M-V_SMD_solvation_energy_kJ_per_mol": -301.2, "CCSD_T1_diagnostic": 0.0168, "B3LYP-D4_zero_point_energy_kJ_per_mol": 126.5, "symmetry_number": 1, "searched": {"relaxations by the learned potential": 132, "constitutions ranked by DFT": 1, "forms that DFT began to relax": 1}, "its_clusters_with_outer_waters": [{"hydrogen_bonds_given_to_the_outer_waters": 0, "hydrogen_bonds_taken_from_them": 5, "ωB97M-V_charge_on_them_e": -0.38, "ωB97M-V_chemical_potential_less_that_with_no_outer_waters_kJ_per_mol": -10.3}, {"hydrogen_bonds_given_to_the_outer_waters": 0, "hydrogen_bonds_taken_from_them": 6, "ωB97M-V_charge_on_them_e": -0.39, "ωB97M-V_chemical_potential_less_that_with_no_outer_waters_kJ_per_mol": -15.6}, {"hydrogen_bonds_given_to_the_outer_waters": 0, "hydrogen_bonds_taken_from_them": 5, "ωB97M-V_charge_on_them_e": -0.39, "ωB97M-V_chemical_potential_less_that_with_no_outer_waters_kJ_per_mol": -14.6}]}, {"species": "[Au(C₂H₃O₂)₂(H₂O)₂]⁺", "spin": "singlet", "spins_tried": ["singlet"], "coordination_number": 4, "shape": "square planar", "opposite_each_other": ["H₂O and carboxyl O of C₂H₃O₂", "H₂O and carboxyl O of C₂H₃O₂"], "bonds_to_the_centre": [{"donor": "carboxyl O of C₂H₃O₂", "B3LYP-D4_lengths_Å": [1.996, 1.997], "ωB97M-V_bond_orders": [0.46, 0.46]}, {"donor": "H₂O", "B3LYP-D4_lengths_Å": [2.031, 2.032], "ωB97M-V_bond_orders": [0.37, 0.37]}], "ωB97M-V_charges_e": {"Au": 1.51, "C₂H₃O₂, on average": -0.42, "H₂O, on average": 0.16}, "most_positive_proton": {"on": "O", "ωB97M-V_charge_e": 0.457, "B3LYP-D4_bond_length_Å": 0.978}, "ωB97M-V_levels_eV": {"highest filled": -11.232, "lowest empty": -2.085}, "ωB97M-V_dipole_D": 4.64, "ωB97M-V_SMD_solvation_energy_kJ_per_mol": -293.9, "CCSD_T1_diagnostic": 0.0182, "B3LYP-D4_zero_point_energy_kJ_per_mol": 400.9, "symmetry_number": 2, "searched": {"relaxations by the learned potential": 220, "constitutions ranked by DFT": 16, "forms that DFT began to relax": 5}, "other_forms": [{"form": "[Au(C₂H₃O₂)(C₂H₄O₂)(OH)(H₂O)]⁺", "spin": "singlet", "shape": "square planar", "donors": {"carboxyl O of C₂H₄O₂": 1, "carboxyl O of C₂H₃O₂": 1, "OH": 1, "H₂O": 1}, "the_ligands'_movable_protons_are_on": {"carboxyl O": 1}, "free_energy_above_it_with_no_outer_waters_kJ_per_mol": {"ωB97M-V": 14.2, "PBE0-D3(BJ)": 21.1, "r²SCAN-D4": 23.1, "LC-ωPBE-D3(BJ)": 16.3}}], "B3LYP-D4_harmonic_wavenumbers_cm⁻¹": "12i 38 51 66 85 103 109 196 198 224 241 260 297 321 342 480 488 512 518 581 586 614 617 708 730 887 923 953 963 1016 1019 1041 1042 1184 1201 1308 1318 1357 1360 1400 1403 1422 1425 1526 1537 1644 1651 2470 2477 3050 3050 3141 3141 3180 3181 3688 3695", "B3LYP-D4_atoms_Å": "Au 0.000 0.000 0.000; O 1.479 1.341 0.030; C 2.578 1.232 0.735; C 3.550 2.352 0.502; O 2.823 0.292 1.504; H 4.176 2.485 1.393; H 3.031 3.283 0.239; H 4.194 2.061 -0.344; O -0.764 1.294 -1.314; C -1.922 1.163 -1.913; C -2.267 2.328 -2.794; O -2.679 0.194 -1.762; H -3.017 2.022 -3.534; H -1.371 2.732 -3.282; H -2.695 3.117 -2.153; O 0.893 -1.268 1.314; O -1.532 -1.324 -0.158; H 1.760 -0.746 1.555; H -2.173 -0.830 -0.813; H -1.993 -1.425 0.698; H 0.354 -1.354 2.125", "forms_compared_with_outer_waters": {"about": "Each is from its own search, and as DFT left it. Their free energies are by ωB97M-V and the learned potential's vibrations, and are unsure by about 10 kJ/mol. ", "forms": [{"form": "[Au(C₂H₃O₂)₂(H₂O)₂]⁺", "spin": "singlet", "shape": "square planar", "donors": {"carboxyl O of C₂H₃O₂": 2, "H₂O": 2}, "free_energy_kJ_per_mol": 0}, {"form": "[Au(C₂H₃O₂)(C₂H₄O₂)(OH)(H₂O)]⁺", "spin": "singlet", "shape": "square planar", "donors": {"carboxyl O of C₂H₄O₂": 1, "carboxyl O of C₂H₃O₂": 1, "OH": 1, "H₂O": 1}, "the_ligands'_movable_protons_are_on": {"carboxyl O": 1}, "free_energy_kJ_per_mol": 19}]}, "its_clusters_with_outer_waters": [{"hydrogen_bonds_given_to_the_outer_waters": 2, "hydrogen_bonds_taken_from_them": 3, "ωB97M-V_charge_on_them_e": 0.28, "B3LYP-D4_bonds_to_the_centre_Å": {"carboxyl O of C₂H₃O₂": [2.01, 2.015], "H₂O": [2.013, 2.019]}, "ωB97M-V_chemical_potential_less_that_with_no_outer_waters_kJ_per_mol": -22.7}], "the_first_cluster's_B3LYP-D4_atoms_Å": "Au 0.000 0.000 0.000; O 0.496 1.891 0.487; C 1.277 2.245 1.466; C 1.351 3.728 1.691; O 1.900 1.443 2.184; H 2.364 4.000 2.015; H 0.650 3.971 2.507; H 1.060 4.289 0.795; O -1.039 0.961 -1.427; C -1.934 0.425 -2.206; C -2.654 1.409 -3.084; O -2.207 -0.787 -2.223; H -2.769 0.980 -4.089; H -2.136 2.374 -3.127; H -3.659 1.557 -2.657; O 1.148 -0.868 1.416; O -0.517 -1.854 -0.590; H 1.572 -0.061 1.859; H -1.231 -1.678 -1.276; H -0.977 -2.411 0.215; H 0.575 -1.349 2.163; O 1.276 0.895 4.851; H 1.596 1.247 3.994; H 1.549 1.543 5.517; O -4.764 -1.275 -1.219; H -3.930 -1.212 -1.733; H -5.325 -1.906 -1.695; O -1.382 0.099 4.291; H -1.685 0.448 3.416; H -0.535 0.549 4.496; O -5.588 1.333 -0.785; H -5.353 0.389 -0.947; H -6.359 1.303 -0.198; O -2.252 0.574 1.768; H -2.680 1.338 1.317; H -2.854 -0.191 1.619; O -3.828 -1.657 1.349; H -4.254 -1.592 0.463; H -4.548 -1.806 2.006; O 2.095 -1.825 4.841; H 2.734 -1.897 4.096; H 1.920 -0.863 4.931; O -5.811 -2.030 3.228; H -5.779 -2.905 3.646; H -5.713 -1.406 3.965; O -3.466 2.632 0.386; H -3.842 3.312 0.965; H -4.249 2.190 -0.027; O 3.680 -2.039 2.532; H 2.988 -1.874 1.869; H 3.982 -2.943 2.353; O -1.600 -3.130 1.237; H -1.088 -2.904 2.047; H -2.474 -2.661 1.339; O -0.103 -2.022 3.262; H -0.660 -1.302 3.676; H 0.652 -2.141 3.898"}], "run_times": ["a search by a learned potential (OrbMol-v2, with a cheap continuum), with single points and forces by B3LYP-D4 in C-PCM water in PySCF (17 atoms): 281 s on 8 vCPUs (AMD EPYC).", "relaxation of the likeliest forms by B3LYP-D4 in C-PCM water, in PySCF, 2 runs (17 to 24 atoms): 393 to 490 s each on 8 vCPUs (AMD EPYC).", "a search by a learned potential (OrbMol-v2, with a cheap continuum), with single points by B3LYP-D4 in C-PCM water in PySCF, 2 runs (3 to 7 atoms): 18 to 34 s each on 8 vCPUs (AMD EPYC, Intel Xeon).", "relaxation of the likeliest forms by B3LYP-D4 in C-PCM water, in PySCF, 2 runs (3 to 7 atoms): 17 to 29 s each on 4 vCPUs (AMD EPYC).", "vibrations by B3LYP-D4 in C-PCM water, in PySCF, 2 runs (3 to 7 atoms): 5 to 31 s each on 4 vCPUs (AMD EPYC).", "def2-TZVPD single points in PySCF, in four functionals in SMD water, and in ωB97M-V also in C-PCM and a vacuum, 8 runs (3 to 21 atoms): 11 to 894 s each on 4 vCPUs (AMD EPYC, Intel Xeon).", "vibrations by B3LYP-D4 in C-PCM water, in PySCF, 3 runs (17 to 21 atoms): 213 to 529 s each on 16 vCPUs (AMD EPYC, Intel Xeon).", "a search of outer waters by a learned potential (OrbMol-v2, with a cheap continuum), 6 runs (43 to 57 atoms): 577 to 1,724 s each on 32 vCPUs (AMD EPYC, Intel Xeon).", "relaxation with outer waters by B3LYP-D4 in C-PCM water, in PySCF, 6 runs (43 to 57 atoms): 378 to 2,084 s each on 16 vCPUs (AMD EPYC, Intel Xeon).", "vibrations with outer waters by B3LYP-D4 in C-PCM water, in PySCF, 8 runs (43 to 57 atoms): 1,061 to 3,374 s each on 32 vCPUs (AMD EPYC, Intel Xeon).", "def2-TZVPD single points in PySCF, in three functionals in SMD water (53 atoms): 1,628 s on 16 vCPUs (AMD EPYC).", "def2-TZVPD single points in PySCF, in three functionals in SMD water, 3 runs (43 atoms): 897 to 1,159 s each on 8 vCPUs (AMD EPYC).", "a search by a learned potential (OrbMol-v2, with a cheap continuum), with single points and forces by B3LYP-D4 in C-PCM water in PySCF (24 atoms): 293 s on 16 vCPUs (AMD EPYC).", "def2-TZVPD single points in PySCF, in three functionals in SMD water, 2 runs (57 atoms): 1,020 to 1,346 s each on 32 vCPUs (AMD EPYC, Intel Xeon)."]}